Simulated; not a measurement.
{"material": "rutile TiO₂ with 2 Zr for Ti in 8 formula units, with its cations in a quasi-random order, stress-free", "wanted": "its energy against competing phases", "series": ["rutile TiO₂ with n times 1 Zr for Ti, with its cations in a quasi-random order, stress-free: the share changes", "rutile TiO₂ with 2 M for Ti in 8 formula units, with its cations in a quasi-random order, stress-free: M changes"], "method": "Plane-wave PAW DFT in VASP 6.6.1 (a patched build, r10 and r13), at 0 K and without spin, in a neutral periodic cell, Ti₆Zr₂O₁₆. It has a cutoff of 600 eV, mostly the GW potentials, a correction for Pulay stress, and 16 k-points, moved a quarter of a step off Γ. Its cations' order is the one in that cell whose pair correlations are nearest to a random alloy's. The learned potential PET-MAD searched for distortions from 34 shaken starts, and PBEsol relaxed its lowest minimum. As the cell repeats, its added Zr atoms form endless rows of sites under 4.7 Å apart. Each functional relaxed the atoms and the lattice itself, and went on downhill wherever a vibration at Γ was unstable, alone or with a strain, whose stiffness was taken from the learned potential. So only distortions with this cell's period were tried. Each other phase has its own search and relaxations, in a cell and on a k-mesh of its own. The α-PbO₂-type, brookite and baddeleyite-type cells had no test of their vibrations in DFT. HSE06's energies are for the r²SCAN+rVV10 structures, as PBEsol's on a fine k-mesh plus the hybrid's change from it on a coarse one.", "definitions": "A formula unit is that of the undoped host, TiO₂, with its share of any added or missing atoms. Energies have no zero-point or thermal part, and no surfaces. A cell's framework is the bonds of the cations on Ti's sites, up to 1.3 times each one's mean length. The cell counts as its phase while it keeps most of the ideal framework's bonds, gains few others, and keeps roughly its shape, so it may be tilted, distorted, or rebuilt around a dopant. Coordinations are Hoppe's effective ones.", "known_errors": ["Against measurements, where the first method is judged by marks that were set beforehand.", "The enthalpy from undoped rutile to anatase, brookite and α-PbO₂-type TiO₂, in r²SCAN+rVV10, PBEsol, the LDA and HSE06: 3 changes are off by 169%, 287%, 240% and 305% of their mean size (mark 50%); the sign is right in 0, 0, 0 and 0 of 3 (mark 100%). That misses.", "Every method here puts undoped anatase, brookite and α-PbO₂-type TiO₂ below rutile, though all three are measured to lie above it.", "In four cases, finer k-meshes moved these energies by up to 1.5 meV per formula unit (6% of that difference), and HSE06's by up to 4 meV (1% of that one).", "A doped cell is one arrangement, and not an average over them. So the arrangement, and the cell's shape, can decide the sign of a change, and of a trend with the share.", "The learned potential slightly favours polar forms. Of the first 135 cells that were searched again from another seed, two ended lower, by 1 and 4 meV per formula unit. "], "the anatase phase's energy over the rutile one's, in meV per formula unit": {"r²SCAN+rVV10": -7.0, "PBEsol": -68.3, "LDA": -41.2, "HSE06": -95.3, "methods_agree_on_the_sign": "yes"}, "the α-PbO₂-type phase's energy over the rutile one's, in meV per formula unit": {"r²SCAN+rVV10": -66.1, "PBEsol": -55.0, "LDA": -68.2, "HSE06": -39.0, "methods_agree_on_the_sign": "yes"}, "the brookite phase's energy over the rutile one's, in meV per formula unit": {"r²SCAN+rVV10": -28.0, "PBEsol": -52.0, "LDA": -43.3, "HSE06": -53.8, "methods_agree_on_the_sign": "yes"}, "the baddeleyite-type phase's energy over the rutile one's, in meV per formula unit": {"r²SCAN+rVV10": 6.8, "PBEsol": -24.6, "LDA": -81.0, "HSE06": 77.8, "methods_agree_on_the_sign": "no"}, "changes": {"from": "rutile TiO₂, stress-free", "the anatase phase's energy over the rutile one's, in meV per formula unit": {"r²SCAN+rVV10": -2.7, "PBEsol": -5.5, "LDA": -6.6, "HSE06": -4.0, "methods_agree_on_the_sign": "yes"}, "the α-PbO₂-type phase's energy over the rutile one's, in meV per formula unit": {"r²SCAN+rVV10": -39.5, "PBEsol": -32.6, "LDA": -39.7, "HSE06": -32.8, "methods_agree_on_the_sign": "yes"}, "the brookite phase's energy over the rutile one's, in meV per formula unit": {"r²SCAN+rVV10": -12.3, "PBEsol": -10.7, "LDA": -11.9, "HSE06": -13.0, "methods_agree_on_the_sign": "yes"}, "the baddeleyite-type phase's energy over the rutile one's, in meV per formula unit": {"r²SCAN+rVV10": -48.1, "PBEsol": -38.5, "LDA": -38.3, "HSE06": -48.5, "methods_agree_on_the_sign": "yes"}}, "each_phase_in_r²SCAN+rVV10": {"rutile": {"space_group": "P1", "a_b_c_A": [4.663, 4.662, 3.029], "volume_per_formula_unit_A3": 32.92, "mean_bond_A_and_coordination": {"Ti": [1.957, 5.8], "Zr": [2.076, 6.0]}, "framework's_bonds": {"ideal": 48, "lost": 0, "new": 0}, "largest_shift_from_an_ideal_site_A": 0.14, "HSE06_gap_eV": 3.72}, "anatase": {"space_group": "P-1", "a_b_c_A": [3.829, 3.831, 9.861], "volume_per_formula_unit_A3": 36.16, "mean_bond_A_and_coordination": {"Ti": [1.952, 5.9], "Zr": [2.067, 5.9]}, "framework's_bonds": {"ideal": 48, "lost": 0, "new": 0}, "largest_shift_from_an_ideal_site_A": 0.16, "HSE06_gap_eV": 3.73}, "α-PbO₂-type": {"space_group": "Pc", "a_b_c_A": [4.687, 5.525, 4.94], "volume_per_formula_unit_A3": 31.98, "mean_bond_A_and_coordination": {"Ti": [1.939, 5.4], "Zr": [2.079, 5.7]}, "framework's_bonds": {"ideal": 48, "lost": 0, "new": 0}, "largest_shift_from_an_ideal_site_A": 0.22, "HSE06_gap_eV": 4.5}, "brookite": {"space_group": "Pc", "a_b_c_A": [9.377, 5.532, 5.228], "volume_per_formula_unit_A3": 33.89, "mean_bond_A_and_coordination": {"Zr": [2.076, 5.9], "Ti": [1.944, 5.6]}, "framework's_bonds": {"ideal": 48, "lost": 0, "new": 0}, "largest_shift_from_an_ideal_site_A": 0.16, "HSE06_gap_eV": 4.19}, "baddeleyite-type": {"space_group": "P1", "a_b_c_A": [4.879, 4.96, 5.101], "volume_per_formula_unit_A3": 30.45, "mean_bond_A_and_coordination": {"Ti": [2.001, 6.3], "Zr": [2.105, 6.7]}, "framework's_bonds": {"ideal": 56, "lost": 0, "new": 0}, "largest_shift_from_an_ideal_site_A": 0.12, "HSE06_gap_eV": 4.05}}, "run_times": ["a search with the learned potential PET-MAD, 5 runs (24 atoms): 67 to 160 s each on 16 vCPUs (AMD EPYC).", "PBEsol relaxation in VASP, 11 runs (24 atoms): 59 to 331 s each on 16 vCPUs (AMD EPYC, Intel Xeon).", "PBEsol forces on displaced atoms in VASP, 27 runs (24 atoms): 675 to 1,721 s each on 16 vCPUs (AMD EPYC, Intel Xeon).", "r²SCAN+rVV10 relaxation in VASP, 5 runs (24 atoms): 280 to 1,235 s each on 16 vCPUs (AMD EPYC, Intel Xeon).", "PBEsol permittivity and Born charges by perturbation theory in VASP, 3 runs (24 atoms): 551 to 1,597 s each on 16 vCPUs (AMD EPYC).", "r²SCAN+rVV10 forces on displaced atoms in VASP, 10 runs (24 atoms): 539 to 993 s each on 16 vCPUs (AMD EPYC, Intel Xeon).", "LDA relaxation in VASP, 5 runs (24 atoms): 127 to 735 s each on 16 vCPUs (AMD EPYC, Intel Xeon).", "LDA forces on displaced atoms in VASP, 10 runs (24 atoms): 130 to 1,328 s each on 16 vCPUs (AMD EPYC, Intel Xeon).", "r²SCAN+rVV10 relaxation under constant forces in VASP, 8 runs (24 atoms): 1,133 to 1,851 s each on 16 vCPUs (AMD EPYC, Intel Xeon).", "r²SCAN+rVV10 levels on a fine mesh in VASP (24 atoms): 388 s on 16 vCPUs (Intel Xeon).", "PBEsol relaxation under constant forces in VASP, 4 runs (24 atoms): 485 to 1,214 s each on 16 vCPUs (AMD EPYC, Intel Xeon).", "PBEsol levels on a fine mesh in VASP, 6 runs (24 atoms): 193 to 417 s each on 16 vCPUs (AMD EPYC, Intel Xeon).", "LDA permittivity and Born charges by perturbation theory in VASP (24 atoms): 1,110 s on 16 vCPUs (AMD EPYC).", "LDA relaxation under constant forces in VASP, 3 runs (24 atoms): 814 to 1,245 s each on 16 vCPUs (AMD EPYC, Intel Xeon).", "LDA levels on a fine mesh in VASP (24 atoms): 260 s on 16 vCPUs (AMD EPYC).", "HSE06 single point in VASP, 5 runs (24 atoms): 442 to 752 s each on 32 vCPUs (AMD EPYC).", "dielectric-dependent hybrid single point in VASP (24 atoms): 693 s on 32 vCPUs (AMD EPYC)."]}